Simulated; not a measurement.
{"formula": "La6BiAs5", "space_group": "C2/m", "property": "optical response and colour of a metal", "method": {"name": "r²SCAN+rVV10", "program": "dft", "known_error": "In our tests on 21 metals, its reflectance near 633 nm missed the measured one by 4 percentage points in the median, but by 19 to 28 in copper, TiN and AuAl₂, and in an earlier test by 38 in VN."}, "notes": ["The spectrum is that of independent particles, without local fields or spin–orbit coupling. The free electrons' damping isn't calculated, but taken as 0.1 eV. The transitions between bands are smeared by 0.1 eV, and their lifetimes, which would smooth peaks and dips, are left out.", "A reflectance is a flat surface's at normal incidence, and the colour is that of its mirror reflection in daylight. They and ε are means over polarisations. The film is free-standing and has that mean ε, and the sunlight is AM1.5G. The sphere is far smaller than the wavelength, and a value for a range is a mean over photon energy. The dip is the lowest clear local minimum from 390 to 750 nm, and its place is only rough.", "r²SCAN+rVV10 misplaces the f levels of La, so the transitions from or to them are unreliable."], "caution": "Some of these results are doubtful; see the notes after them.", "values": {"unscreened_plasma_energy_of_free_electrons_eV": null, "polarisation_of_plasmon_and_onset": "none, as they are those of the mean ε", "lowest_plasmon_eV": null, "interband_onset_eV": null, "reflectance_percent": {"450 nm": 35, "550 nm": 32, "633 nm": 34, "650 nm": 34}, "permittivity_at_633_nm": {"ε1": 8.2, "ε2": 8.4}, "dip_in_reflectance": {"wavelength_nm": 520, "reflectance_percent": 32}, "interband_ε2": {"0.5 eV": 9.9, "0.75 eV": 10, "1 eV": 9.9, "1.25 eV": 9.3, "1.5 eV": 9.3, "2 eV": 8.3, "3 eV": 9.6, "5 eV": 8.5}, "colour_CIELAB": {"L*": 64, "a*": 3, "b*": -3, "C*": 4}, "sunlight_absorbed_by_an_opaque_piece_percent": 64, "daylight_through_a_10_nm_film_percent": 46, "width_of_hyperbolic_range_eV": 0.0, "absorption_of_a_small_sphere_in_water_um2_per_um3": {"400 to 700 nm": 10, "700 to 1350 nm": 4.6}, "mean_interband_ε2_from_800_to_2500_nm": 9.9}, "structure": {"cell": {"a": 7.661, "b": 13.265, "c": 7.652, "beta": 109.53}, "sites": [["La", "4i", 0.2593, 0, 0.7435], ["La", "8j", 0.2421, 0.3274, 0.7446], ["Bi", "2a", 0, 0, 0], ["As", "2d", 0, 0.5, 0.5], ["As", "4g", 0, 0.3332, 0], ["As", "4h", 0, 0.1644, 0.5]], "relaxed_in": "r²SCAN+rVV10", "starting_structure": "a calculated one from the Alexandria database"}, "ground_state": {"method": "r²SCAN+rVV10", "program": "dft", "energy_above_hull_meV_per_atom": 22, "magnetic_order": "none"}, "notes_on_the_results": {"notes": ["In this method it is a semimetal, whose few free carriers depend on how the Fermi level is smeared. Their plasma energy comes out about 0.7 eV, which is too rough to count as a value, and the plasmon gets none either.", "Up to 8 eV, the mean ε₂ of the transitions between bands has local peaks of 11 at 0.7 eV, 12 at 4.2 eV and 9.6 at 5.9 eV. It is already over 1 at 0.3 eV, the lowest energy that is looked at, so no onset is given.", "The absorption of a small sphere of it in water has no strong, clear peak between 0.5 and 5 eV, but rises to 42 μm² per μm³ by 5 eV. The sphere's plasmon needs ε₁ near −3.5 and a small ε₂.", "The remaining notes are on the crystal's structure and ground state.", "The ground state's bands, in r²SCAN+rVV10, touch or overlap only slightly, and that functional can close a real gap.", "Spin–orbit coupling takes the ground state's density of states at the Fermi level from 0.04 to 0.07 per eV per atom."]}, "run_times": {"this_property": ["r²SCAN+rVV10 single point with independent-particle optics (12 atoms, 192 k-points, 48-point k-mesh for the optics, 250 bands, k·p interpolation between the k-points): 79 s on 16 vCPUs (AMD EPYC)."]}}